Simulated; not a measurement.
{"formula": "Hf3NbSn2C2", "space_group": "P3m1", "property": "Bader charges", "method": {"name": "r²SCAN, with Bader's analysis of the density", "program": "our DFT code", "known_error": "In our tests on over 100 crystals, our DFT code's and VASP's mean charges of an element differed by 0.01 e in the median, and by about 0.3 e at most, in perchlorates, where our DFT code's match a calculation with all the electrons."}, "notes": ["Sites are numbered by element in the order of the structure's list, and are given only where an element's atoms differ by 0.05 e or more.", "A Bader charge is not an oxidation state: in a salt it's usually smaller, and in an alloy it also counts how the atoms share the space.", "Our own script averages the atoms' charges, and gives any maximum of the density on a bond between two like atoms of a non-metal or metalloid to those atoms.", "Electrons between the atoms, as in an electride, count as an atom's unless the density has a maximum there.", "The values leave out spin–orbit coupling.", "The remaining notes are on the crystal's structure and ground state.", "r²SCAN puts grey tin, the reference for Sn, about 0.1 eV per atom too far below white tin, the metal (against the real difference in Mehl et al., arXiv:2010.07168). So a metal's formation energy can be about 0.1 eV too high for each Sn atom, as our fit to measured intermetallics also finds, with a wide scatter. That changes its energy above the hull only where elemental Sn is a competing phase."], "values": {"mean_charges_e": {"Hf": 1.63, "Nb": 1.26, "Sn": -0.91, "C": -2.17}, "charges_of_unlike_sites_e": {"Sn1": -0.83, "Sn2": -0.98, "C1": -2.27, "C2": -2.07}, "mean_basin_volumes_Å3": {"Hf": 13.6, "Nb": 14.4, "Sn": 26.4, "C": 13.5}}, "structure": {"cell": {"a": 3.301, "c": 14.326}, "sites": [["Hf", "1a", 0, 0, 0], ["Hf", "1a", 0, 0, 0.3337], ["Hf", "1b", "1/3", "2/3", 0.5059], ["Nb", "1b", "1/3", "2/3", 0.8324], ["Sn", "1a", 0, 0, 0.6729], ["Sn", "1b", "1/3", "2/3", 0.1673], ["C", "1c", "2/3", "1/3", 0.4196], ["C", "1c", "2/3", "1/3", 0.9155]], "relaxed_in": "r²SCAN", "starting_structure": "a calculated one from the Open Quantum Materials Database"}, "ground_state": {"method": "r²SCAN", "program": "our DFT code", "energy_above_hull_meV_per_atom": 16, "magnetic_order": "none"}, "run_times": {"this_property": ["Our DFT code, r²SCAN single point with Bader charges (8 atoms, 900 k-points): 39 s on 4 vCPUs (AMD EPYC)."]}}